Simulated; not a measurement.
{"formula": "YbIrF7", "space_group": "P2_1", "property": "Mössbauer parameters", "of": {"nucleus": "193Ir"}, "method": {"name": "r²SCAN", "program": "dft", "known_error": "These runs use the DFT code's usual PAW data, as the ground state did."}, "notes": ["The hyperfine field rests on the calculated magnetic order, leaves out its orbital and dipolar parts, which can be as large, and isn't given as a value. It has hardly been tested at this nucleus, and may be several times off.", "Spin–orbit coupling is left out, which can move the gradients at and beside Yb and Ir. In our tests it moved some heavy elements' by next to nothing, and Bi's in Bi₂Se₃ by over half.", "The gradients are those of the magnetic state, whose order, uneven filling of the orbitals or slight distortion can give a site a gradient or an asymmetry that the structure's symmetry forbids.", "The gradient at Ir depends on how its open d shell is filled, which spin–orbit coupling, left out here, can change. In our tests on four salts of Fe with nearly degenerate d orbitals, the splittings were mostly 1.6 to 3 times too large.", "The remaining notes are on the crystal's structure and ground state.", "r²SCAN binds trivalent Yb too weakly, by about 0.6 eV for each Yb atom beyond its usual error, and divalent YbCl₂ by 0.4, in our tests against measurement. It also puts Yb's filled 4f levels too high, which narrows the gap of a compound of divalent Yb or closes it.", "Beside the open 4f shell of trivalent Ce, Eu or Yb, the gap in r²SCAN usually opens at the 4f levels, and was 4 to 8 times too narrow in our tests on five oxides.", "The magnetic orders were compared without spin–orbit coupling, which is strong on Ir, and can change which is lowest.", "r²SCAN can choose the wrong magnetic order, or give one to a crystal that really has none."], "caution": "The crystal's structure or ground state is in some doubt; see the notes after the results.", "structure": {"cell": {"a": 5.801, "b": 5.487, "c": 8.099, "beta": 103.82}, "sites": [["Yb", "2a", 0.1461, 0, 0.1912], ["Ir", "2a", 0.3217, 0.9879, 0.7259], ["F", "2a", 0.0579, 0.2956, 0.0147], ["F", "2a", 0.1319, 0.2798, 0.709], ["F", "2a", 0.0356, 0.7828, 0.6881], ["F", "2a", 0.2854, 0.9884, 0.4841], ["F", "2a", 0.3716, 0.9733, 0.967], ["F", "2a", 0.384, 0.682, 0.2438], ["F", "2a", 0.4943, 0.1953, 0.2654]], "relaxed_in": "r²SCAN", "starting_structure": "a guess, made by putting other elements into another crystal's structure, and relaxing or resizing it with learned potentials"}, "values": {"sites": {"Ir": {"isomer_shift_mm_per_s": -1.76, "quadrupole_splitting_mm_per_s": -5.84, "Vzz_1e21_V_per_m2": -37.8, "asymmetry": 0.08, "Vzz_axis": "towards a neighbouring F", "contact_hyperfine_field_T": null}}}, "ground_state": {"method": "r²SCAN", "program": "dft", "energy_above_hull_meV_per_atom": 0, "magnetic_order": "ferromagnetic", "kind_of_order_is_decided_in_this_method": false}, "notes_on_the_results": {"notes": ["The parameters are for atoms at rest. Velocities are for the γ ray of 73 keV. The splitting has the sign of eQVzz, for the ground level's tabulated quadrupole moment Q of +751 mb (Stone, IAEA, INDC(NDS)-0833, 2021).", "At Ir the calculation gives a contact hyperfine field of −48.9 T, counted as positive along the crystal's net spin moment.", "By Löwdin's projections in the DFT code, Ir's d orbitals hold 6.66 electrons, and dxy + dx²−y² − (dxz + dyz)/2 − dz² is −0.61, with z along the axis of Vzz. These counts move charge from anions to cations, so they compare only between sites with like neighbours, and to about 0.03 electron. A positive imbalance makes Vzz more positive, but uneven p orbitals, which aren't counted, often outweigh it.", "The isomer shift is against Ir metal, from the density at the nucleus by a straight line that is fitted to the measured shifts of 7 sites. So few sites make the known error itself unsure, and five of them are complex ions, which we calculated in salts of our own choice.", "The remaining notes are on the crystal's structure and ground state.", "The crystal's relaxation moved far from the starting structure.", "The magnetic order is undecided, since the lowest states are too close to rank with confidence.", "The gap depends on the order: in r²SCAN and on the same k-points, another state, with opposed spins and no net moment, has a gap that is 0.07 eV wider.", "We don't give the band gap with spin–orbit coupling, which is in doubt."]}, "run_times": {"this_property": ["r²SCAN single point with electric field gradients (18 atoms, 192 k-points, spin-polarised): 7.3 min on 4 vCPUs (Intel Xeon).", "r²SCAN single point (18 atoms, 192 k-points, spin-polarised): 4.7 min on 16 vCPUs (Intel Xeon).", "Together these used 1.7 vCPU-hours."]}}